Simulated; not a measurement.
{"formula": "BaPt(SO4)2", "space_group": "C2/m", "property": "band gap under pressure", "method": {"name": "r²SCAN, from cells of slightly less and more volume with the shape and atoms relaxed, at 0 K", "program": "dft", "known_error": "In our tests of r²SCAN on nine mostly stiff crystals without moments, the gap's dE/d ln V was on average 1.0 eV from the measured one and its dE/dP 7 meV per GPa, though a soft crystal's error per GPa can be many times that."}, "notes": ["The slopes leave out spin–orbit coupling, which can change them.", "The remaining notes are on the crystal's structure and ground state.", "In our tests on compounds of Rh, Ir, Pd, Pt or Au with oxygen or a halogen, the gap in r²SCAN was typically 30 to 50% narrower than HSE06's, which may itself be too wide."], "caution": "Some of these results are doubtful; see the notes after them.", "structure": {"cell": {"a": 10.57, "b": 5.048, "c": 8.212, "beta": 119.53}, "sites": [["Ba", "2a", 0, 0, 0], ["Pt", "2c", 0, 0, 0.5], ["S", "4i", 0.406, 0, 0.23], ["O", "4i", 0.2853, 0, 0.2657], ["O", "4i", 0.3672, 0, 0.032], ["O", "8j", 0.0027, 0.2592, 0.3145]], "relaxed_in": "r²SCAN", "starting_structure": "a calculated one from the Alexandria database"}, "values": {"gap_slope_with_pressure_meV_per_GPa": -21.7, "gap_slope_with_log_volume_eV": 0.46, "least_direct_gap_slope_with_log_volume_eV": 0.44, "hydrostatic_bulk_modulus_GPa": 21.2}, "ground_state": {"method": "r²SCAN", "program": "dft", "energy_above_hull_meV_per_atom": 30, "band_gap_eV": 2.28, "band_gap_with_spin_orbit_eV": 2.22, "magnetic_order": "none"}, "notes_on_the_results": {"notes": ["With 2% less and more volume (steps of 0.02 in ln V), and the shape and atoms relaxed, the pressure changes by +0.43 and −0.42 GPa, which is a bulk modulus of 21.2 GPa. Each 1% of volume changes a by 0.98%, b by 0.01% and c by 0.33%, and the angles too.", "The r²SCAN gap changes by −10 meV when squeezed and by +9 meV when stretched, so dE/d ln V is 0.46 eV and dE/dP is −21.7 meV per GPa.", "The least direct gap changes by −9 meV when squeezed and by +8 meV when stretched, so its dE/d ln V is 0.44 eV and its dE/dP is −20.6 meV per GPa.", "A slope of under 1 eV in the volume is within the method's error, so even its sign is unsure."]}, "run_times": {"this_property": ["r²SCAN relaxation in a fixed cell, 7 runs (12 atoms, 200 k-points): from 14 s (3 steps) to 24 s (6 steps) on 16 vCPUs (AMD EPYC), summing to 2.1 min.", "r²SCAN single point with band energies, 3 runs (12 atoms, 60 k-points, bands at 56 k-points): 15 to 22 s each on 4 vCPUs (AMD EPYC), summing to 55 s.", "Together these used 38 vCPU-minutes."]}}